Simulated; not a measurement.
{"material": "amorphous Ca₀.₉Zn₀.₁O₁ on Si", "family": "amorphous insulators on silicon, germanium and other cubic channels", "design": {"channel": "Si", "host": "Ca", "guest": "Zn", "share": 0.1, "nitrogen": 0}, "what": "one periodic stack of amorphous Ca₀.₉Zn₀.₁O₁ and Si(001), with two interfaces", "formula": "Ca57Zn6O79Si88", "method": "A stack is periodic, with two abrupt interfaces on Si(001), and has no native oxide, interlayer, hydrogen or fixed charge. The insulator has just enough extra anions to take the electrons of the faces' cut bonds. The insulator was melted and quenched between the faces by the learned potential PET-MAD, with every mass set to 25 u, under restraints that keep the channel whole, its back bonds free of anions, the anions apart and the film unpolarised. Then r²SCAN relaxed it for up to about eight steps at one k-point, with the channel's inner planes held, and lined up the two sides by the potentials at their atoms. The insulator's edges are medians over 6 cells of the glass alone, which PET-MAD quenched and r²SCAN relaxed. They are from PBE0 with 1/ε∞ of exact exchange, in one snapshot of PET-MAD's zero-point and 300 K vibrations. The channel's edges are HSE06's at r²SCAN's lattice, with the valence edge raised as spin–orbit coupling raises r²SCAN's. The code is our DFT code, but for the channel's lattice and spin–orbit shift and the glass's ε∞, which are VASP's.", "check_against_measurements": {"summary": "This method failed its check, against internal photoemission from one group on 12 channels and photoemission from seven groups on silicon. Between channels, a change in the insulator's conduction edge over the channel's valence edge was 0.68 eV off (root mean square), where 0.5 was allowed and predicting no change gives 0.70. A change of insulator was 0.69 eV off for electrons, against 0.64, and 0.87 for holes, against 0.92. Without silica, both were about twice as far off as predicting no change. Against internal photoemission, the conduction edges of insulators other than silica lay 0.5 eV too low on silicon, on average, and 0.5 eV too high on germanium. Barriers for holes were 0.7 eV too high on average, and Al₂O₃'s and HfO₂'s on silicon 0.9 to 2.3 eV too high. Nine of the alloy channels weren't compared, SiGe among them. The channel's gap, which the barrier for electrons subtracts, is unchecked, as are the density, the permittivity and the bonds.", "properties": {}}, "caveats": ["The potential feels no long-range field, and it sets where the ions near the interface end up, and so the interface's dipole. Melting eight pairs again in r²SCAN moved their mean barriers by up to 0.7 eV, and the standard errors leave that out.", "A stack has a gap if r²SCAN gives it over 0.3 eV at its one k-point. The others are averaged in, and the mean is unsound if they are the majority.", "By our own rule, a cell is partly crystallised if its cations' strongest Bragg peak is over half a perfect crystal's. Glassy ones have 0.15 to 0.4 of it, and some lie between.", "The hybrid's gaps of these glasses can miss those of real films by about 2 eV either way. Silica's is 9.9 eV against a measured 8.9 (Afanas'ev and Stesmans, 2000)."], "this_stack": {"electron_barrier_ev": 0.658, "hole_barrier_ev": 3.022, "r2scan_gap_at_one_k_point_ev": 0.586}, "mean_of_all_stacks": {"electron_barrier_ev": 0.999, "hole_barrier_ev": 2.68, "percent_with_a_gap": 100.0}, "partly_crystallised": false, "strongest_bragg_peak_of_the_cations": 0.351, "mean_atom_of_the_channel_faces": {"bonds_to_insulator_anions": 2.125, "bonds_to_insulator_cations": 0.0, "bonds_along_the_face": 0.0, "share_with_under_four_bonds": 0.0}, "largest_force_left_ev_angstrom": 0.115, "quench_ps": 13.8, "structure_from_learned_potential": {"lattice_angstrom": [[10.88, 0.0, 0.0], [0.0, 10.88, 0.0], [0.0, 0.0, 35.56]], "sites_fractional": [["Si", 0.0202, 0.0401, 0.4061], ["Si", 0.2361, 0.2289, 0.386], ["Si", 0.9745, 0.4613, 0.3884], ["Si", 0.2584, 0.7697, 0.3764], ["Si", 0.4732, 0.964, 0.3868], ["Si", 0.7592, 0.264, 0.3789], ["Si", 0.5301, 0.523, 0.3848], ["Si", 0.7306, 0.7367, 0.3824], ["Si", 0.1213, 0.3662, 0.3474], ["Si", 0.3777, 0.1206, 0.3478], ["Si", 0.1148, 0.8912, 0.3452], ["Si", 0.3786, 0.6221, 0.3447], ["Si", 0.6262, 0.3823, 0.3428], ["Si", 0.8827, 0.1123, 0.3487], ["Si", 0.6193, 0.8728, 0.3442], ["Si", 0.8793, 0.6207, 0.3477], ["Si", 0.9969, 0.244, 0.3075], ["Si", 0.2496, 0.0011, 0.3067], ["Si", 0.0021, 0.752, 0.3078], ["Si", 0.2472, 0.4961, 0.308], ["Si", 0.4986, 0.2493, 0.3074], ["Si", 0.7508, 0.9998, 0.3075], ["Si", 0.4986, 0.7475, 0.3052], ["Si", 0.7543, 0.504, 0.3058], ["Si", 0.125, 0.125, 0.2677], ["Si", 0.375, 0.375, 0.2677], ["Si", 0.125, 0.625, 0.2677], ["Si", 0.375, 0.875, 0.2677], ["Si", 0.625, 0.125, 0.2677], ["Si", 0.875, 0.375, 0.2677], ["Si", 0.625, 0.625, 0.2677], ["Si", 0.875, 0.875, 0.2677], ["Si", 0.0, 0.0, 0.2295], ["Si", 0.25, 0.25, 0.2295], ["Si", 0.0, 0.5, 0.2295], ["Si", 0.25, 0.75, 0.2295], ["Si", 0.5, 0.0, 0.2295], ["Si", 0.75, 0.25, 0.2295], ["Si", 0.5, 0.5, 0.2295], ["Si", 0.75, 0.75, 0.2295], ["Si", 0.125, 0.375, 0.1912], ["Si", 0.375, 0.125, 0.1912], ["Si", 0.125, 0.875, 0.1912], ["Si", 0.375, 0.625, 0.1912], ["Si", 0.625, 0.375, 0.1912], ["Si", 0.875, 0.125, 0.1912], ["Si", 0.625, 0.875, 0.1912], ["Si", 0.875, 0.625, 0.1912], ["Si", 0.0, 0.25, 0.153], ["Si", 0.25, 0.0, 0.153], ["Si", 0.0, 0.75, 0.153], ["Si", 0.25, 0.5, 0.153], ["Si", 0.5, 0.25, 0.153], ["Si", 0.75, 0.0, 0.153], ["Si", 0.5, 0.75, 0.153], ["Si", 0.75, 0.5, 0.153], ["Si", 0.125, 0.125, 0.1147], ["Si", 0.375, 0.375, 0.1147], ["Si", 0.125, 0.625, 0.1147], ["Si", 0.375, 0.875, 0.1147], ["Si", 0.625, 0.125, 0.1147], ["Si", 0.875, 0.375, 0.1147], ["Si", 0.625, 0.625, 0.1147], ["Si", 0.875, 0.875, 0.1147], ["Si", 0.0043, 0.9953, 0.0766], ["Si", 0.2503, 0.2538, 0.0762], ["Si", 0.9951, 0.5039, 0.0751], ["Si", 0.2486, 0.7526, 0.0761], ["Si", 0.5021, 0.9984, 0.0763], ["Si", 0.75, 0.2515, 0.0764], ["Si", 0.498, 0.4974, 0.0779], ["Si", 0.7542, 0.752, 0.0736], ["Si", 0.1206, 0.3782, 0.0381], ["Si", 0.3832, 0.1315, 0.0394], ["Si", 0.1318, 0.879, 0.037], ["Si", 0.371, 0.6177, 0.0402], ["Si", 0.6203, 0.3767, 0.0386], ["Si", 0.8765, 0.122, 0.0401], ["Si", 0.6265, 0.8788, 0.0356], ["Si", 0.8809, 0.6293, 0.0322], ["Si", 0.018, 0.2286, 0.0024], ["Si", 0.2462, 0.0265, 0.002], ["Si", 0.0005, 0.6826, 0.9771], ["Si", 0.2301, 0.5129, 0.9994], ["Si", 0.5212, 0.2296, 0.998], ["Si", 0.7377, 0.0253, 0.9982], ["Si", 0.5076, 0.7303, 0.0038], ["Si", 0.7249, 0.517, 0.0], ["O", 0.0039, 0.6893, 0.7618], ["O", 0.9775, 0.5808, 0.8652], ["O", 0.5567, 0.0207, 0.5596], ["O", 0.5599, 0.5423, 0.902], ["Ca", 0.8144, 0.7893, 0.7449], ["Ca", 0.1225, 0.5313, 0.9121], ["O", 0.2931, 0.2938, 0.4233], ["O", 0.7978, 0.002, 0.9576], ["O", 0.7808, 0.342, 0.879], ["O", 0.0386, 0.9202, 0.4331], ["O", 0.3369, 0.1593, 0.8827], ["Ca", 0.3243, 0.4508, 0.7833], ["Ca", 0.4245, 0.9131, 0.6964], ["O", 0.9751, 0.1841, 0.8247], ["Zn", 0.2761, 0.3089, 0.8536], ["Ca", 0.8613, 0.342, 0.5545], ["O", 0.4313, 0.6396, 0.6485], ["Ca", 0.971, 0.0082, 0.7845], ["Ca", 0.2535, 0.2432, 0.9365], ["Ca", 0.2964, 0.6315, 0.5298], ["O", 0.4756, 0.2697, 0.9555], ["O", 0.7547, 0.767, 0.8844], ["O", 0.6086, 0.1165, 0.8698], ["O", 0.2328, 0.6819, 0.8845], ["Ca", 0.9589, 0.5433, 0.7174], ["Ca", 0.6426, 0.8988, 0.8454], ["Ca", 0.0021, 0.0124, 0.949], ["Ca", 0.7697, 0.3365, 0.6455], ["O", 0.3553, 0.1126, 0.7107], ["O", 0.9318, 0.1227, 0.4335], ["O", 0.3336, 0.4308, 0.7209], ["O", 0.4864, 0.4632, 0.424], ["Ca", 0.7783, 0.2508, 0.9375], ["Ca", 0.665, 0.5493, 0.5281], ["O", 0.7878, 0.6353, 0.7087], ["O", 0.2481, 0.4406, 0.4948], ["O", 0.966, 0.2439, 0.9601], ["Ca", 0.7656, 0.1678, 0.8308], ["Zn", 0.0342, 0.3706, 0.6603], ["Ca", 0.5595, 0.7578, 0.4568], ["Ca", 0.7912, 0.5489, 0.8992], ["Ca", 0.0405, 0.5563, 0.6019], ["O", 0.3773, 0.6998, 0.4749], ["O", 0.6339, 0.4078, 0.6889], ["O", 0.4404, 0.9535, 0.7963], ["O", 0.1231, 0.2159, 0.6568], ["O", 0.2118, 0.4704, 0.5827], ["O", 0.3616, 0.8643, 0.3972], ["O", 0.4461, 0.9622, 0.6385], ["Ca", 0.5934, 0.7471, 0.921], ["O", 0.6917, 0.7442, 0.507], ["Ca", 0.8358, 0.2847, 0.4624], ["Ca", 0.0479, 0.4868, 0.4977], ["Ca", 0.1351, 0.2784, 0.5893], ["O", 0.1168, 0.4343, 0.7995], ["O", 0.2813, 0.4465, 0.9613], ["Ca", 0.4708, 0.0463, 0.9128], ["O", 0.7561, 0.0874, 0.4926], ["O", 0.43, 0.2646, 0.6335], ["Ca", 0.9052, 0.731, 0.5183], ["O", 0.7299, 0.1311, 0.7049], ["Ca", 0.9795, 0.3768, 0.8507], ["Ca", 0.2751, 0.6066, 0.6899], ["Ca", 0.9607, 0.7787, 0.8922], ["O", 0.4379, 0.762, 0.965], ["O", 0.1932, 0.7004, 0.4114], ["Ca", 0.3086, 0.8484, 0.8394], ["Ca", 0.4616, 0.151, 0.8205], ["Ca", 0.2598, 0.0322, 0.764], ["O", 0.1899, 0.0212, 0.5002], ["Zn", 0.0976, 0.8129, 0.7359], ["O", 0.9418, 0.605, 0.9427], ["O", 0.0297, 0.8147, 0.959], ["O", 0.6863, 0.2176, 0.4166], ["Ca", 0.4017, 0.4595, 0.6091], ["Ca", 0.6329, 0.0305, 0.7536], ["Ca", 0.2923, 0.5364, 0.4397], ["Ca", 0.473, 0.2908, 0.6939], ["O", 0.2893, 0.8098, 0.5621], ["O", 0.6302, 0.2153, 0.785], ["Ca", 0.7413, 0.0178, 0.4328], ["O", 0.7805, 0.8023, 0.4207], ["O", 0.1426, 0.6239, 0.9821], ["Ca", 0.7199, 0.9349, 0.5333], ["Ca", 0.9746, 0.0542, 0.4945], ["Zn", 0.4248, 0.7832, 0.7674], ["Ca", 0.2045, 0.2282, 0.48], ["O", 0.0793, 0.1508, 0.7471], ["O", 0.0959, 0.9496, 0.8984], ["O", 0.3043, 0.0089, 0.9602], ["O", 0.6182, 0.6285, 0.9884], ["O", 0.0786, 0.6955, 0.4877], ["Ca", 0.9459, 0.1139, 0.6975], ["Ca", 0.5732, 0.1146, 0.6151], ["Ca", 0.5708, 0.3402, 0.8769], ["O", 0.9136, 0.339, 0.7001], ["Ca", 0.4939, 0.2568, 0.4392], ["O", 0.6221, 0.639, 0.3987], ["Ca", 0.9928, 0.7193, 0.4271], ["O", 0.0937, 0.5397, 0.6679], ["O", 0.0059, 0.2737, 0.508], ["Ca", 0.7384, 0.3106, 0.7341], ["O", 0.4722, 0.5083, 0.5499], ["O", 0.5329, 0.9898, 0.4281], ["O", 0.9529, 0.373, 0.6114], ["O", 0.4188, 0.4041, 0.8402], ["O", 0.1358, 0.1319, 0.9913], ["O", 0.9072, 0.55, 0.5474], ["Ca", 0.5988, 0.6122, 0.6936], ["Ca", 0.2215, 0.8427, 0.4639], ["Ca", 0.1294, 0.9351, 0.5583], ["O", 0.4676, 0.856, 0.884], ["O", 0.0167, 0.5006, 0.4306], ["O", 0.5627, 0.8081, 0.7335], ["Zn", 0.0963, 0.2619, 0.7883], ["O", 0.2273, 0.1008, 0.5805], ["O", 0.2669, 0.2102, 0.8048], ["O", 0.1447, 0.3375, 0.8889], ["Ca", 0.4082, 0.5999, 0.8613], ["O", 0.4249, 0.2259, 0.5023], ["Ca", 0.1402, 0.0872, 0.8553], ["O", 0.1494, 0.1197, 0.4045], ["Ca", 0.3657, 0.0426, 0.5368], ["O", 0.6362, 0.1363, 0.987], ["Ca", 0.2485, 0.8211, 0.9323], ["Ca", 0.4363, 0.8007, 0.6036], ["Ca", 0.6234, 0.2064, 0.5299], ["Ca", 0.0977, 0.6344, 0.8142], ["O", 0.1468, 0.9346, 0.8102], ["O", 0.9648, 0.9234, 0.7256], ["Ca", 0.2962, 0.1077, 0.6398], ["O", 0.7319, 0.4419, 0.9606], ["O", 0.768, 0.9657, 0.7982], ["O", 0.9289, 0.9166, 0.5416], ["Zn", 0.3958, 0.3884, 0.5198], ["Ca", 0.2052, 0.2652, 0.712], ["O", 0.8595, 0.3651, 0.3973], ["O", 0.7192, 0.3713, 0.506], ["O", 0.2704, 0.8076, 0.7264], ["O", 0.349, 0.6691, 0.8029], ["Ca", 0.4904, 0.4825, 0.9568], ["O", 0.7072, 0.2524, 0.59]]}, "structure_after_r2scan": {"lattice_angstrom": [[10.88, 0.0, 0.0], [0.0, 10.88, 0.0], [0.0, 0.0, 35.56]], "sites_fractional": [["Si", 0.0113, 0.0373, 0.4024], ["Si", 0.2275, 0.2306, 0.3842], ["Si", 0.9728, 0.4651, 0.3868], ["Si", 0.259, 0.7702, 0.3756], ["Si", 0.4622, 0.976, 0.3846], ["Si", 0.757, 0.2679, 0.3781], ["Si", 0.5258, 0.5211, 0.3826], ["Si", 0.7274, 0.7386, 0.3818], ["Si", 0.1178, 0.37, 0.3461], ["Si", 0.3677, 0.1229, 0.3451], ["Si", 0.1143, 0.8903, 0.3453], ["Si", 0.3772, 0.6232, 0.3441], ["Si", 0.6231, 0.3812, 0.3416], ["Si", 0.8785, 0.116, 0.3486], ["Si", 0.6159, 0.8781, 0.345], ["Si", 0.8779, 0.6249, 0.3471], ["Si", 0.9956, 0.2438, 0.307], ["Si", 0.2459, 0.9982, 0.3054], ["Si", 0.0032, 0.7526, 0.3072], ["Si", 0.2472, 0.4968, 0.3073], ["Si", 0.4965, 0.248, 0.3065], ["Si", 0.7505, 0.0003, 0.3075], ["Si", 0.4993, 0.7486, 0.3054], ["Si", 0.7535, 0.5043, 0.3055], ["Si", 0.125, 0.125, 0.2677], ["Si", 0.375, 0.375, 0.2677], ["Si", 0.125, 0.625, 0.2677], ["Si", 0.375, 0.875, 0.2677], ["Si", 0.625, 0.125, 0.2677], ["Si", 0.875, 0.375, 0.2677], ["Si", 0.625, 0.625, 0.2677], ["Si", 0.875, 0.875, 0.2677], ["Si", 0.0, 0.0, 0.2295], ["Si", 0.25, 0.25, 0.2295], ["Si", 0.0, 0.5, 0.2295], ["Si", 0.25, 0.75, 0.2295], ["Si", 0.5, 0.0, 0.2295], ["Si", 0.75, 0.25, 0.2295], ["Si", 0.5, 0.5, 0.2295], ["Si", 0.75, 0.75, 0.2295], ["Si", 0.125, 0.375, 0.1912], ["Si", 0.375, 0.125, 0.1912], ["Si", 0.125, 0.875, 0.1912], ["Si", 0.375, 0.625, 0.1912], ["Si", 0.625, 0.375, 0.1912], ["Si", 0.875, 0.125, 0.1912], ["Si", 0.625, 0.875, 0.1912], ["Si", 0.875, 0.625, 0.1912], ["Si", 0.0, 0.25, 0.153], ["Si", 0.25, 0.0, 0.153], ["Si", 0.0, 0.75, 0.153], ["Si", 0.25, 0.5, 0.153], ["Si", 0.5, 0.25, 0.153], ["Si", 0.75, 0.0, 0.153], ["Si", 0.5, 0.75, 0.153], ["Si", 0.75, 0.5, 0.153], ["Si", 0.125, 0.125, 0.1147], ["Si", 0.375, 0.375, 0.1147], ["Si", 0.125, 0.625, 0.1147], ["Si", 0.375, 0.875, 0.1147], ["Si", 0.625, 0.125, 0.1147], ["Si", 0.875, 0.375, 0.1147], ["Si", 0.625, 0.625, 0.1147], ["Si", 0.875, 0.875, 0.1147], ["Si", 0.0072, 0.9942, 0.0764], ["Si", 0.2519, 0.2521, 0.0763], ["Si", 0.9955, 0.5031, 0.0753], ["Si", 0.2459, 0.7551, 0.0757], ["Si", 0.5034, 0.9977, 0.0763], ["Si", 0.7495, 0.2511, 0.0763], ["Si", 0.4969, 0.4972, 0.0776], ["Si", 0.7551, 0.7503, 0.0735], ["Si", 0.121, 0.3762, 0.0385], ["Si", 0.3815, 0.1267, 0.039], ["Si", 0.1198, 0.8682, 0.0348], ["Si", 0.3685, 0.6174, 0.0399], ["Si", 0.6167, 0.3734, 0.0383], ["Si", 0.8764, 0.1207, 0.0402], ["Si", 0.6264, 0.8762, 0.0355], ["Si", 0.8794, 0.6249, 0.0319], ["Si", 0.0195, 0.2268, 0.0023], ["Si", 0.2422, 0.0183, 0.0032], ["Si", 0.9956, 0.6713, 0.9765], ["Si", 0.2294, 0.5089, 0.9988], ["Si", 0.5197, 0.2241, 0.9979], ["Si", 0.7387, 0.0226, 0.9982], ["Si", 0.5068, 0.7282, 0.0034], ["Si", 0.7224, 0.5127, 0.0], ["O", 0.9914, 0.6735, 0.7599], ["O", 0.9717, 0.5666, 0.8645], ["O", 0.555, 0.0184, 0.5585], ["O", 0.5535, 0.5311, 0.9033], ["Ca", 0.8098, 0.7821, 0.7401], ["Ca", 0.1183, 0.5192, 0.9129], ["O", 0.289, 0.2945, 0.4212], ["O", 0.7991, 0.0038, 0.957], ["O", 0.7747, 0.3273, 0.8799], ["O", 0.0386, 0.9199, 0.431], ["O", 0.332, 0.1442, 0.8828], ["Ca", 0.3205, 0.4371, 0.7848], ["Ca", 0.4222, 0.8969, 0.6976], ["O", 0.9683, 0.1727, 0.8249], ["Zn", 0.274, 0.297, 0.855], ["Ca", 0.8658, 0.3235, 0.5536], ["O", 0.4279, 0.6236, 0.6483], ["Ca", 0.9643, 0.9957, 0.7853], ["Ca", 0.2502, 0.2322, 0.9382], ["Ca", 0.2948, 0.6263, 0.5276], ["O", 0.4742, 0.2618, 0.9548], ["O", 0.7515, 0.7537, 0.8847], ["O", 0.6004, 0.0995, 0.8697], ["O", 0.2259, 0.673, 0.8845], ["Ca", 0.9479, 0.534, 0.7139], ["Ca", 0.6431, 0.8863, 0.8473], ["Ca", 0.0046, 0.9999, 0.9515], ["Ca", 0.7666, 0.3353, 0.6449], ["O", 0.349, 0.097, 0.7103], ["O", 0.916, 0.1118, 0.4312], ["O", 0.3309, 0.4156, 0.7219], ["O", 0.4846, 0.4691, 0.4235], ["Ca", 0.7819, 0.2423, 0.9402], ["Ca", 0.6723, 0.5308, 0.5368], ["O", 0.7867, 0.6377, 0.6991], ["O", 0.2441, 0.4362, 0.4933], ["O", 0.9734, 0.2465, 0.9593], ["Ca", 0.7578, 0.1586, 0.8324], ["Zn", 0.0309, 0.3531, 0.661], ["Ca", 0.5681, 0.6912, 0.4591], ["Ca", 0.7867, 0.5364, 0.9002], ["Ca", 0.0428, 0.5379, 0.6018], ["O", 0.375, 0.6921, 0.4735], ["O", 0.6293, 0.3928, 0.6901], ["O", 0.4338, 0.9413, 0.7944], ["O", 0.1184, 0.198, 0.6586], ["O", 0.2128, 0.4519, 0.5824], ["O", 0.3595, 0.8685, 0.3963], ["O", 0.4457, 0.9474, 0.6392], ["Ca", 0.5903, 0.7337, 0.9213], ["O", 0.6911, 0.7191, 0.5104], ["Ca", 0.8327, 0.2771, 0.4611], ["Ca", 0.0454, 0.4785, 0.496], ["Ca", 0.1411, 0.261, 0.5925], ["O", 0.1123, 0.4227, 0.7997], ["O", 0.2799, 0.4386, 0.9609], ["Ca", 0.4627, 0.028, 0.9138], ["O", 0.7463, 0.0781, 0.4913], ["O", 0.4176, 0.25, 0.6339], ["Ca", 0.9029, 0.7179, 0.52], ["O", 0.7294, 0.1069, 0.7079], ["Ca", 0.9742, 0.3631, 0.8526], ["Ca", 0.2721, 0.5905, 0.6908], ["Ca", 0.9575, 0.7674, 0.8925], ["O", 0.4374, 0.7626, 0.9644], ["O", 0.1923, 0.7011, 0.4106], ["Ca", 0.3002, 0.8337, 0.8409], ["Ca", 0.4559, 0.1377, 0.8222], ["Ca", 0.2546, 0.0202, 0.7651], ["O", 0.1869, 0.0132, 0.4996], ["Zn", 0.0945, 0.7969, 0.7367], ["O", 0.9382, 0.5879, 0.9427], ["O", 0.0196, 0.7999, 0.9551], ["O", 0.6838, 0.2243, 0.416], ["Ca", 0.3995, 0.4464, 0.6089], ["Ca", 0.6239, 0.0144, 0.7565], ["Ca", 0.2834, 0.5295, 0.4372], ["Ca", 0.4661, 0.2773, 0.6945], ["O", 0.2864, 0.8007, 0.5616], ["O", 0.6237, 0.2013, 0.7854], ["Ca", 0.7229, 0.017, 0.4308], ["O", 0.7712, 0.7969, 0.4221], ["O", 0.1418, 0.6172, 0.9795], ["Ca", 0.7117, 0.9228, 0.531], ["Ca", 0.97, 0.0403, 0.4901], ["Zn", 0.4223, 0.7672, 0.769], ["Ca", 0.2018, 0.22, 0.478], ["O", 0.0722, 0.1409, 0.7478], ["O", 0.0885, 0.9408, 0.8981], ["O", 0.2939, 0.9985, 0.96], ["O", 0.6177, 0.6267, 0.9873], ["O", 0.076, 0.6912, 0.488], ["Ca", 0.9425, 0.1004, 0.6984], ["Ca", 0.5655, 0.1077, 0.6143], ["Ca", 0.5625, 0.325, 0.8823], ["O", 0.9031, 0.328, 0.6988], ["Ca", 0.4883, 0.2503, 0.4369], ["O", 0.6236, 0.6333, 0.3953], ["Ca", 0.9914, 0.7198, 0.4271], ["O", 0.0919, 0.5227, 0.6673], ["O", 0.0028, 0.2642, 0.5041], ["Ca", 0.7329, 0.2875, 0.7346], ["O", 0.4691, 0.5008, 0.55], ["O", 0.5119, 0.032, 0.424], ["O", 0.9544, 0.354, 0.611], ["O", 0.4174, 0.3897, 0.8416], ["O", 0.1358, 0.1286, 0.9918], ["O", 0.9086, 0.5358, 0.5492], ["Ca", 0.5936, 0.5993, 0.6935], ["Ca", 0.2248, 0.8393, 0.4617], ["Ca", 0.1235, 0.9232, 0.5561], ["O", 0.4662, 0.8402, 0.8822], ["O", 0.0198, 0.5019, 0.4289], ["O", 0.5583, 0.7851, 0.7339], ["Zn", 0.09, 0.2506, 0.7895], ["O", 0.2232, 0.0808, 0.5822], ["O", 0.2628, 0.1995, 0.8047], ["O", 0.1412, 0.3246, 0.889], ["Ca", 0.4036, 0.5878, 0.8627], ["O", 0.4176, 0.2198, 0.5023], ["Ca", 0.1339, 0.0771, 0.8563], ["O", 0.1361, 0.1271, 0.4033], ["Ca", 0.3609, 0.032, 0.5372], ["O", 0.6359, 0.1323, 0.9866], ["Ca", 0.2385, 0.8061, 0.9357], ["Ca", 0.4277, 0.7846, 0.6047], ["Ca", 0.6176, 0.2007, 0.5284], ["Ca", 0.0872, 0.6207, 0.8137], ["O", 0.141, 0.9219, 0.81], ["O", 0.9663, 0.9119, 0.7255], ["Ca", 0.2905, 0.0866, 0.6422], ["O", 0.7283, 0.4358, 0.9605], ["O", 0.7631, 0.9531, 0.7987], ["O", 0.9215, 0.9084, 0.5396], ["Zn", 0.3869, 0.3814, 0.5205], ["Ca", 0.2013, 0.2512, 0.7136], ["O", 0.8594, 0.3677, 0.3961], ["O", 0.7226, 0.3645, 0.5069], ["O", 0.2654, 0.7887, 0.7251], ["O", 0.3432, 0.6548, 0.8036], ["Ca", 0.4883, 0.4747, 0.9594], ["O", 0.6969, 0.2552, 0.5898]]}, "definitions": "The barrier for holes is the channel's valence edge less the insulator's, and that for electrons is the insulator's conduction edge less the channel's. By our own rule, the glass's valence edge passes over one filled level for every 20 anions, which in oxides usually puts it 0.2 to 0.7 eV under the highest, and with nitrogen can put it further. Its conduction edge passes over up to as many empty levels that are spread over fewer than ten atoms.", "run_times": ["r²SCAN and HSE06 on the channel's crystal in our DFT code (8 atoms): 26 s on 16 vCPUs (Intel Xeon).", "melt, quench and vibrations of the glass with PET-MAD, 6 runs (114 atoms): 795 to 2,146 s each on 4 vCPUs (AMD EPYC, Intel Xeon).", "r²SCAN relaxation of the glass in our DFT code, 6 runs (114 atoms): 209 to 789 s each on 16 vCPUs (AMD EPYC, Intel Xeon).", "levels of the glass in our DFT code, once with HSE06 and twice with dielectric-dependent PBE0, 6 runs (114 atoms): 327 to 732 s each on 16 vCPUs (AMD EPYC, Intel Xeon).", "melt and quench of the insulator on the channel with PET-MAD, 10 runs (230 atoms): 686 to 2,112 s each on 16 vCPUs (AMD EPYC, Intel Xeon).", "r²SCAN relaxation of the stack in our DFT code, 10 runs (230 atoms): 147 to 583 s each on 16 vCPUs (AMD EPYC, Intel Xeon)."]}